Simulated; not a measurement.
{"formula": "Mg5Rh4Ga2", "space_group": "P-1", "property": "optical response and colour of a metal", "method": {"name": "r²SCAN", "program": "dft", "known_error": "In our tests on 21 metals, its reflectance near 633 nm missed the measured one by 4 percentage points in the median, but by 19 to 28 in copper, TiN and AuAl₂, and in an earlier test by 38 in VN."}, "notes": ["The spectrum is that of independent particles, without local fields or spin–orbit coupling. The free electrons' damping isn't calculated, but taken as 0.1 eV. The transitions between bands are smeared by 0.1 eV, and their lifetimes, which would smooth peaks and dips, are left out.", "A reflectance is a flat surface's at normal incidence, and the colour is that of its mirror reflection in daylight. They and ε are means over polarisations. The film is free-standing and has that mean ε, and the sunlight is AM1.5G. The sphere is far smaller than the wavelength, and a value for a range is a mean over photon energy.", "The lowest plasmon is taken as the first energy at which ε₁ rises through zero with an ε₂ under 2, or under 5 if that zero is sharp. The strongest peak of energy loss can lie far higher. Over 8 eV ε₁ often grazes zero, so the plasmon can be many eV wide, and another zero could have counted. Its energy hasn't been tested against measurement."], "structure": {"cell": {"a": 3.005, "b": 7.943, "c": 8.465, "alpha": 62.69, "beta": 80.84, "gamma": 83.02}, "sites": [["Mg", "1a", 0, 0, 0], ["Mg", "2i", 0.0613, 0.0445, 0.3167], ["Mg", "2i", 0.2804, 0.6477, 0.3374], ["Rh", "2i", 0.3988, 0.2548, 0.4428], ["Rh", "2i", 0.4507, 0.7075, 0.9765], ["Ga", "2i", 0.0578, 0.5604, 0.8174]], "relaxed_in": "r²SCAN", "starting_structure": "a calculated one from the Alexandria database"}, "values": {"unscreened_plasma_energy_of_free_electrons_eV": 4.59, "least_unscreened_plasma_energy_over_polarisations_eV": 3.87, "polarisation_of_plasmon_and_onset": "in the direction in which the crystal conducts best", "lowest_plasmon_eV": 15.23, "interband_onset_eV": null, "reflectance_percent": {"450 nm": 48, "550 nm": 55, "633 nm": 56, "650 nm": 56}, "permittivity_at_633_nm": {"ε1": -1.9, "ε2": 18}, "interband_ε2": {"0.5 eV": 32, "0.75 eV": 24, "1 eV": 23, "1.25 eV": 22, "1.5 eV": 21, "2 eV": 17, "3 eV": 10, "5 eV": 6.7}, "plasmonic_quality_−ε1/ε2_at_633_nm": 0.11, "colour_CIELAB": {"L*": 79, "a*": -1, "b*": 6, "C*": 6}, "sunlight_absorbed_by_an_opaque_piece_percent": 44, "daylight_through_a_10_nm_film_percent": 29, "width_of_hyperbolic_range_eV": 0.0, "absorption_of_a_small_sphere_in_water_um2_per_um3": {"400 to 700 nm": 19, "700 to 1350 nm": 5.4}, "mean_interband_ε2_from_800_to_2500_nm": 24}, "ground_state": {"method": "r²SCAN", "program": "dft", "energy_above_hull_meV_per_atom": 38, "magnetic_order": "none"}, "notes_on_the_results": {"notes": ["The free electrons' plasma energy is 4.59 eV (5.5 at 58° from b, 4.2 at 12° from a and 3.9 at 36° from c). The plasmon is given for light polarised in the direction in which the crystal conducts best. With the transitions between bands, the lowest plasmon lies at 15.23 eV, where that polarisation's ε₁ rises through zero and ε₂, with the free electrons' part, is 1.0.", "For light polarised in the direction in which the crystal conducts best, the ε₂ of the transitions between bands is already over 1 at 0.3 eV, the lowest energy that is looked at, so no onset is given. A clear window, in which it stays under 1 just above the plasmon, is looked for only where the plasmon lies under 5 eV.", "At 633 nm, by axis, ε is −10 + 17i at 42° from c, −4.3 + 21i at 17° from b and 8.8 + 16i at 4° from a. Depending on the polarisation, the reflectance runs from 44 to 65%, a contrast of 20 points by the unrounded values.", "The absorption of a small sphere of it in water has no strong, clear peak between 0.5 and 5 eV, but rises to 74 μm² per μm³ by 5 eV. The sphere's plasmon needs ε₁ near −3.5 and a small ε₂.", "From 0.78 eV to 4.29 eV, ε₁ is negative for one polarisation and positive for another. But to count as hyperbolic it has to be larger in size than ε₂ in both, and no such range is 0.05 eV wide. Within that stretch it comes nearest at 1.52 eV, where ε is −15 + 23i at 55° from c and 10 + 14i along a."]}, "run_times": {"this_property": ["r²SCAN single point with independent-particle optics (11 atoms, 350 k-points, 175-point k-mesh for the optics, 148 bands, k·p interpolation between the k-points): 55 s on 16 vCPUs (AMD EPYC)."]}}